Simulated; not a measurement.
{"formula": "Li6CrH8", "space_group": "Fm-3m", "property": "optical response and colour of a metal", "method": {"name": "r²SCAN", "program": "dft", "known_error": "In our tests on 21 metals, its reflectance near 633 nm missed the measured one by 4 percentage points in the median, but by 19 to 28 in copper, TiN and AuAl₂, and in an earlier test by 38 in VN."}, "notes": ["The spectrum is that of independent particles, without local fields or spin–orbit coupling. The free electrons' damping isn't calculated, but taken as 0.1 eV. The transitions between bands are smeared by 0.1 eV, and their lifetimes, which would smooth peaks and dips, are left out.", "A reflectance is a flat surface's at normal incidence, and the colour is that of its mirror reflection in daylight. They and ε are means over polarisations. The film is free-standing and has that mean ε, and the sunlight is AM1.5G. The sphere is far smaller than the wavelength, and a value for a range is a mean over photon energy.", "These are the figures of the magnetic order that is given, and can change much with that order. The plasma energy and colour can be far off if the moments are false.", "The lowest plasmon is taken as the first energy at which ε₁ rises through zero with an ε₂ under 2, or under 5 if that zero is sharp. The strongest peak of energy loss can lie far higher.", "The remaining notes are on the crystal's structure and ground state.", "r²SCAN can give a metal moments that are too large, or that the real one lacks, and can choose the wrong order.", "r²SCAN puts the magnetic metals Cr, Fe and Co too low in energy beside many of their compounds, so this crystal's energy above the hull may be too high."], "structure": {"cell": {"a": 8.092}, "sites": [["Li", "24d", 0, 0.25, 0.25], ["Cr", "4a", 0, 0, 0], ["H", "8c", 0.25, 0.25, 0.25], ["H", "24e", 0.2255, 0, 0]], "relaxed_in": "r²SCAN", "starting_structure": "a calculated one, made by putting other elements into a structure from the Materials Project or the Crystallography Open Database and relaxing it with the learned potential PET-OMat"}, "values": {"unscreened_plasma_energy_of_free_electrons_eV": 1.51, "lowest_plasmon_eV": 1.3, "interband_onset_eV": null, "width_of_clear_window_above_plasmon_eV": 1.06, "reflectance_percent": {"450 nm": 10, "550 nm": 10, "633 nm": 7, "650 nm": 7}, "permittivity_at_633_nm": {"ε1": 2.9, "ε2": 0.53}, "interband_ε2": {"0.5 eV": 13, "0.75 eV": 6.9, "1 eV": 2.6, "1.25 eV": 0.6, "1.5 eV": 0.35, "2 eV": 0.52, "3 eV": 1.2, "5 eV": 1.9}, "colour_CIELAB": {"L*": 38, "a*": -8, "b*": -2, "C*": 8}, "sunlight_absorbed_by_an_opaque_piece_percent": 79, "daylight_through_a_10_nm_film_percent": 89, "absorption_of_a_small_sphere_in_water_um2_per_um3": {"400 to 700 nm": 6.0, "700 to 1350 nm": 14}, "mean_interband_ε2_from_800_to_2500_nm": 3.9}, "ground_state": {"method": "r²SCAN", "program": "dft", "energy_above_hull_meV_per_atom": 41, "magnetic_order": "ferromagnetic"}, "notes_on_the_results": {"notes": ["With the transitions between bands, the lowest plasmon lies at 1.30 eV, where the mean ε₁ rises through zero and ε₂, with the free electrons' part, is 0.59.", "Up to 8 eV, the mean ε₂ of the transitions between bands has local peaks of 1.9 at 2.6 eV and 4.2 at 5.6 eV. It is already over 1 at 0.3 eV, the lowest energy that is looked at, so no onset is given. But it falls under 1 higher up. Counting only energies below 5 eV, it stays there longest from 1.16 eV, and that stretch ends at 2.36 eV. It stays under 1 from the plasmon up to 2.36 eV, which is a clear window of 1.06 eV.", "Between 0.5 and 5 eV, a small sphere of it in water absorbs with its most prominent peak at 1.07 eV, where its cross-section for each volume is 52 μm² per μm³ and ε is −2.7 + 1.8i. The sphere's plasmon needs ε₁ near −3.5 and a small ε₂.", "The remaining notes are on the crystal's structure and ground state.", "The ground state's Fermi level lies about 1.2 eV above a gap of about 1.7 eV, with 1 electron between them for every 15 atoms."]}, "run_times": {"this_property": ["r²SCAN single point with independent-particle optics (15 atoms, 9×9×9 k-mesh, 75 bands, k·p interpolation between the k-points, spin-polarised): 46 s on 4 vCPUs (AMD EPYC)."]}}